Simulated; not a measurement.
{"formula": "GaAlN2", "space_group": "P3m1", "property": "point defect", "of": {"defect": "N on Ga's site"}, "method": {"name": "HSE06 supercell at one k-point, with the atoms held where r²SCAN left them after a search in PBEsol, and corrected for its size", "program": "VASP 6.6.1, with our DFT code for the band gap and the permittivities, and pydefect 0.10.1 for the correction", "known_error": "This sort of defect wasn't checked systematically, but donors' levels deeper than 0.1 eV were 0.3 eV from measured ones on average, and anion vacancies' 0.5 eV."}, "notes": ["Charges from +2 to −2 were calculated, in a supercell of 64 atoms whose images lie 9.8 Å apart. There, at one mean-value k-point, away from Γ, VASP relaxed 17 defect structures with PBEsol, and then, with r²SCAN, the best at each charge that the defect held. A relaxation stops, often at its first step in the second functional, once it is predicted to gain under 4 meV more in the first or 8 meV in the second, and that gain is counted. One that runs out of steps may have up to 50 meV left. The size correction (after Kumagai and Oba) uses a static permittivity of 8.6 to 9.7 by axis.", "Only the nearest neighbours are listed, so longer bonds may be left out.", "The remaining notes are on the crystal's structure and ground state.", "The gap in r²SCAN is typically 20 to 30% too narrow, by our tests."], "caution": "Some of these results are doubtful; see the notes after them.", "structure": {"cell": {"a": 3.143, "c": 5.093}, "sites": [["Ga", "1a", 0, 0, 0], ["Al", "1b", "1/3", "2/3", 0.498], ["N", "1a", 0, 0, 0.3851], ["N", "1b", "1/3", "2/3", 0.8698]], "relaxed_in": "r²SCAN", "starting_structure": "a calculated one from the Materials Project"}, "values": {"host_band_gap_eV": 4.21, "stable_charges": null, "transition_levels": [{"charges": "+2/+1", "above_valence_band_eV": 0.84, "below_conduction_band_eV": 3.37}, {"charges": "+1/0", "above_valence_band_eV": 1.99, "below_conduction_band_eV": 2.22}, {"charges": "0/-1", "above_valence_band_eV": null, "below_conduction_band_eV": null}, {"charges": "-1/-2", "above_valence_band_eV": null, "below_conduction_band_eV": null}]}, "ground_state": {"method": "r²SCAN", "program": "our DFT code", "energy_above_hull_meV_per_atom": 8, "magnetic_order": "none"}, "notes_on_the_results": {"notes": ["VASP then ran HSE06 on five of the defect's structures and on the perfect cell, with the atoms held. Those are the states that were stable in r²SCAN or might become so, and the hybrid hasn't tested any other charge. The valence-band top is the perfect cell's highest level, moved by r²SCAN's step from its k-point to the true top, and the gap of 4.2 eV is HSE06's by our DFT code.", "The study in r²SCAN has these doubts. A separate search, for the crystal's doping limits, found this defect lower, with a formation energy at the valence-band top of 18.90 eV at a charge of −3 and 23.82 eV at −4. So which charges are stable isn't settled, nor is any level or energy that this undercuts. The hybrid ran only on its structures, so a level beside a charge of −1, −2, −3 and −4 isn't settled here either.", "As the Fermi level rises through the gap, the defect's charge seems to go from +2 to +1, then 0, then −1, then −2. (+2/+1) lies 0.84 eV above the valence-band top and 3.37 eV below the conduction-band bottom. (+1/0) lies 1.99 eV above the valence-band top and 2.22 eV below the conduction-band bottom. (0/−1) isn't settled, and came out 2.88 eV above the valence-band top and 1.33 eV below the conduction-band bottom. (−1/−2) isn't settled, and came out 4.03 eV above the valence-band top and 0.18 eV below the conduction-band bottom.", "Counting from the valence-band top, the study from r²SCAN's energies, in the same gap, has (+2/+1) at 0.72 eV; (+1/0) at 2.10 eV; (0/−1) at 2.77 eV; (−1/−2) at 4.02 eV. Not all of that study's levels are settled.", "At a charge of +2, it has 4 N at 1.52 to 1.62 Å, where Ga had 4 N at 1.93 to 1.96 Å. At a charge of +1, with one unpaired electron and 78% of the atoms' spin on two N, it has 3 N at 1.46 to 1.49 Å, where Ga had 4 N at 1.93 to 1.96 Å (of which 1 N is now 2.45 Å away), and lies 0.3 Å off the site. At a charge of 0, it has 3 N at 1.53 Å, where Ga had 4 N at 1.93 to 1.96 Å (of which 1 N is now 2.70 Å away), and lies 0.3 Å off the site. At a charge of −1, with one unpaired electron and 70% of the atoms' spin on one N, it has 2 N at 1.46 Å, where Ga had 4 N at 1.93 to 1.96 Å (of which 2 N are now 2.59 to 2.89 Å away), and lies 0.9 Å off the site. At a charge of −2, it has 2 N at 1.57 Å, where Ga had 4 N at 1.93 to 1.96 Å (of which 2 N are now 2.63 to 2.94 Å away), and lies 0.9 Å off the site.", "That near the conduction-band bottom, and at so high a charge, (−1/−2) may not lie in the gap at all, given the error of the correction for the cell's size.", "HSE06 often makes so wide a gap too narrow, by a few tenths of an eV or, in the widest, by over 2 eV, so levels may lie further from one edge or both than is given, and one just inside the true gap may be missed."]}, "run_times": {"this_property": ["Our DFT code, r²SCAN single point (4 atoms, 243 k-points): 3 s on 4 vCPUs (AMD EPYC 9R45).", "Our DFT code, HSE06 single point (4 atoms, 144 k-points): 5 s on 16 vCPUs (AMD EPYC).", "Our DFT code, r²SCAN single point with band energies (4 atoms, 450 k-points, bands at 4 k-points): 4 s on 4 vCPUs (AMD EPYC).", "Our DFT code, r²SCAN DFPT Γ-point phonons, permittivity and Born charges with their ground state (4 atoms, 243 k-points, further k-points of its own for the field's response): 25 s on 4 vCPUs (Intel Xeon Platinum 8259CL).", "pydefect, finite-size charge corrections, 20 runs: 2 to 3 s each on 4 vCPUs, summing to 43 s.", "Its runs, timed or not, include those on the perfect crystal, and the semilocal search for the defect's structures."]}}